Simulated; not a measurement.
{"what": "Modifying a surface, as before an etch: added Cl, on bare Ag(100)", "coverage": "8 Cl atoms in the cell, which is 6.0 per nm², or 1/2 for each (1×1) cell of the unreconstructed face", "series": "The coverage changes, through 1, 4, 8, 12, 16 and 24 in the cell.", "method": "Plane-wave PAW DFT in our DFT code, with a smooth cutoff centred on 570 eV, a Γ-centred 3×3 mesh, a dipole correction, and Gaussian smearing of 0.2 eV, extrapolated to zero. Slabs and gases were relaxed in r²SCAN+rVV10. RPBE and rev-vdW-DF2 are single points on the r²SCAN+rVV10 structures and lattice, and of those only rev-vdW-DF2 has dispersion. The cell keeps the untreated lattice, so a modified layer can be strained. Energies have no zero-point, thermal or spin–orbit terms, and none is a barrier. Each slab's energy had a search for lower electronic states, spin-polarised ones included. Each gas is the lowest of a few shapes, in each functional's own lowest spin, which needn't be the measured ground state.", "starting_surface": "Ag₈₀, over 132.9 Å². The slab was cut from the bulk crystal, with 5 atomic layers. The lowest 2 are held at the bulk's places.", "search": "Basin hopping with short anneals, on the learned potentials PET-MAD-XS and PET-MAD-S (1.6), which have no spin, tried 19,355 structures, with the added atoms on the surface, in its bonds and beneath it. The lowest structures with other added elements were also tried here, first on a learned potential. The surface's own atoms could move, but none was added or lost. A structure didn't count if a molecule had come off, if two like added atoms had bonded, if one lay among the held atoms, or if it stood over 6 Å above the starting top. DFT calculated 16 of them and relaxed 2, with PET-MAD-S choosing the optimiser's steps. DFT ranked them without spin, apart from the few that had a search for lower states. The lowest in this cell needn't be the real surface's form, nor one that it can reach.", "known_errors": "This kind's check against measurements passed for structures, and missed for energies and levels. In r²SCAN+rVV10, 25 bond lengths of adatoms on metals, Si and Ge were off by a mean 1.3% (0.03 Å), and the commonest site was right in all 30 layers, though for I on Ni(100) the lowest structure was a rebuilt one, and not the measured overlayer. It overbound H, O, Cl and I on metals by a mean 12% of the bond to the free atom (0.41 eV in 14 cases, against a mark of 8%), and by 28% in the four with a halogen. On those 14, rev-vdW-DF2 erred by 12% and RPBE by 5%. They take the lowest calculated coverage, which can be below the measured one. In r²SCAN+rVV10, eight changes of a work function, ionisation energy or electron affinity were off by a mean 38% (0.51 eV, against a mark of 25%), and 11 of 12 measured signs were right. The largest error was 87% (2.6 eV), for O on diamond, where the search found a rebuilt layer that the real surface needn't have. Against nine measured enthalpies of reactions among main-group gases, the bare electronic energies were off by a mean 2% (0.16 eV) in r²SCAN+rVV10, 8% in RPBE, 5% in rev-vdW-DF2 and 2% in HSE06. Against four of tungsten's fluorides, which also lack spin–orbit coupling, r²SCAN+rVV10 overbound by a mean 7% (0.9 eV). Removal energies haven't been checked against measurements, and aren't etch rates. They can jump by several eV between coverages, with how well the hole heals. Of about 1,600 whose remaining atoms another calculation also reached, a fifth were over 10% lower with the rest in its lowest known form. RPBE's removal energies can be far below the others'. In one test each on Si, TiN and HfO₂, relaxing the slabs in RPBE at its own volume raised them by 1, 5 and 19% (up to 0.65 eV), which closed under a fifth of that difference. A second search, twice as hard and from another seed, ended over 0.05 eV a cell above or below the first in 3 of 78 plain overlayers, and in 33 of 76 rebuilt layers. Those 33 differed by a median 3% of the mean reaction energy (0.04 eV), and four by over 10%. On the same structures and one k-point, VASP differed from our DFT code by a mean 0.7% in both 173 reaction energies (0.01 eV) and 100 removal energies (0.03 eV).", "lowest_structure_in_r²SCAN+rVV10": "The added atoms lie on the surface, and break none of its back bonds.", "reaction_energies_eV (negative is downhill)": [{"reaction": "1/2 Cl₂(g) → Cl(surface)", "mean_from_the_starting_surface": {"r²SCAN+rVV10": -2.12, "RPBE": -1.33, "rev-vdW-DF2": -1.77}, "methods_on_its_sign": "they agree", "mean_from_4_to_8_in_the_cell": {"r²SCAN+rVV10": -2.07, "RPBE": -1.28, "rev-vdW-DF2": -1.73}}, {"reaction": "Cl(g) → Cl(surface)", "mean_from_the_starting_surface": {"r²SCAN+rVV10": -3.43, "RPBE": -2.62, "rev-vdW-DF2": -3.18}, "methods_on_its_sign": "they agree"}, {"reaction": "HCl(g) → Cl(surface) + 1/2 H₂(g)", "mean_from_the_starting_surface": {"r²SCAN+rVV10": -1.16, "RPBE": -0.42, "rev-vdW-DF2": -0.9}, "methods_on_its_sign": "they agree"}], "taking_off_an_atom": {"about": "The energy to take one atom of the surface into the gas, alone or with ligands from within 5 Å. PET-MAD-S ranked up to 12 unlike atoms that have enough within that reach, mostly with only their own and the nearest others, and DFT relaxed what the easiest of those left behind. That had no further search, so each value is an upper bound on its reaction's energy in this cell. A lone atom was taken from a modified site. Bonds and moves are net changes, since a like atom can drop into the hole. Only these products were tried.", "from_this_surface": [{"leaves_as": "Ag(g)", "its_unpaired_electrons_in_r²SCAN+rVV10": 1, "energy_eV": {"r²SCAN+rVV10": 3.6, "RPBE": 2.18, "rev-vdW-DF2": 3.12}, "methods_on_the_sign": "they agree", "bonds_cut": {"Ag–Ag": 8, "Ag–Cl": 2}, "atoms_tried": 1, "largest_move_of_the_rest_Å": 0.2}, {"leaves_as": "AgCl(g)", "its_unpaired_electrons_in_r²SCAN+rVV10": 0, "energy_eV": {"r²SCAN+rVV10": 3.62, "RPBE": 1.66, "rev-vdW-DF2": 3.03}, "methods_on_the_sign": "they agree", "bonds_cut": {"Ag–Ag": 8, "Ag–Cl": 4}, "its_ligands": "It had 1 of its 1 ligand already.", "atoms_tried": 1, "largest_move_of_the_rest_Å": 0.2}], "from_the_starting_surface": [{"leaves_as": "Ag(g)", "its_unpaired_electrons_in_r²SCAN+rVV10": 1, "energy_eV": {"r²SCAN+rVV10": 3.69, "RPBE": 2.36, "rev-vdW-DF2": 3.23}, "methods_on_the_sign": "they agree", "bonds_cut": {"Ag–Ag": 8}, "atoms_tried": 1, "largest_move_of_the_rest_Å": 0.04}]}, "the_modified_layer": {"about": "All in r²SCAN+rVV10, as means over each group. For the surface's own atoms, two numbers are the values before and after the modification. Bonds are judged by distance. A back bond joins two of the starting surface's atoms, other than H and terminal groups, and counts as broken once it's 25% longer or another atom has gone into it. ICOHP (more negative for a stronger covalent bond, and not a bond energy) and the bond order ICOBI come from our DFT code's own, still provisional projection, and compare only between bonds of the same elements. Bader's charges are left out where their basins are in doubt. Löwdin's depend on the projection, and show only trends.", "added_atoms": [{"atoms": "8 Cl, bonded to 4 Ag", "height_over_those_Å": 1.75, "Bader_charge_e": -0.52, "Löwdin_charge_e": -0.51, "Cl–Ag": {"length_Å": 2.687, "ICOHP_eV": -0.75, "ICOBI": 0.13}}], "lowest_and_highest_added_atom_over_the_starting_top_Å": [1.79, 1.79], "mean_distance_to_the_nearest_like_added_atom_Å": {"Cl": 4.07}, "the_surface's_atoms": [{"atoms": "16 Ag, bonded to 2 Cl of the added atoms", "rise_Å": 0.04, "Bader_charge_e": [-0.02, 0.24], "change_of_Löwdin_charge_e": 0.28, "back_bonds_an_atom": {"before": 8.0, "kept": 8.0}, "kept_back_bonds": {"to": "Ag", "length_Å": [2.87, 2.883], "ICOHP_eV": [-0.65, -0.58], "ICOBI": [0.105, 0.091]}}], "broken_back_bonds_in_the_cell": 0}, "levels_eV": {"work_function_before_and_after": {"r²SCAN+rVV10": [4.28, 5.98], "RPBE": [4.05, 5.73], "rev-vdW-DF2": [4.53, 6.05]}, "its_change": {"r²SCAN+rVV10": 1.71, "RPBE": 1.68, "rev-vdW-DF2": 1.52}}, "other_structures": {"others_that_r²SCAN+rVV10_relaxed_to_within_0.01_to_0.2_eV_a_cell": 0}, "structure": {"about": "Relaxed in r²SCAN+rVV10, in Cartesian Å, and without its 48 deepest atoms.", "cell": [[11.53, 0.0, 0.0], [0.0, 11.53, 0.0], [0.0, 0.0, 28.0]], "added": ["Cl 5.76 5.77 11.92", "Cl 8.65 8.65 11.92", "Cl 5.76 0.00 11.92", "Cl 8.65 2.88 11.92", "Cl 0.00 5.77 11.91", "Cl 2.88 2.88 11.91", "Cl 0.00 0.00 11.91", "Cl 2.88 8.65 11.91"], "others": ["Ag 7.20 4.31 10.17", "Ag 7.20 10.08 10.17", "Ag 7.21 1.43 10.17", "Ag 7.21 7.20 10.17", "Ag 10.10 7.21 10.17", "Ag 4.32 4.33 10.17", "Ag 10.10 1.45 10.16", "Ag 4.32 10.10 10.16", "Ag 10.08 10.10 10.16", "Ag 10.08 4.33 10.16", "Ag 4.33 7.21 10.16", "Ag 4.33 1.45 10.16", "Ag 1.45 7.20 10.16", "Ag 1.45 1.44 10.16", "Ag 1.43 4.32 10.16", "Ag 1.43 10.08 10.16", "Ag 8.65 8.65 8.13", "Ag 8.65 2.88 8.13", "Ag 11.53 5.77 8.13", "Ag 2.88 2.88 8.13", "Ag 5.76 5.76 8.13", "Ag 5.76 11.53 8.13", "Ag 11.53 0.00 8.13", "Ag 2.88 8.65 8.13", "Ag 2.88 0.00 8.12", "Ag 0.00 8.65 8.12", "Ag 0.00 2.88 8.12", "Ag 2.88 5.77 8.12", "Ag 5.77 2.88 8.12", "Ag 8.65 5.76 8.12", "Ag 8.65 11.53 8.12", "Ag 5.76 8.65 8.12"]}, "run_times": ["r²SCAN+rVV10 relaxation of the starting surface in our DFT code, with other functionals' single points (80 atoms): 1,541 s on 16 vCPUs (AMD EPYC).", "r²SCAN+rVV10 relaxations of a gas in our DFT code, with other functionals' single points, 6 runs (1 to 2 atoms): 29 to 343 s each on 8 vCPUs (AMD EPYC).", "relaxations with the treatment undone, on the learned potential PET-MAD-S (1.6): 39 s on 32 vCPUs (AMD EPYC).", "r²SCAN+rVV10 relaxations of the surfaces that products leave behind, in our DFT code, with other functionals' single points, 2 runs (79 to 87 atoms): 731 to 2,632 s each on 32 vCPUs (AMD EPYC).", "basin hopping on the learned potentials PET-MAD-XS and PET-MAD-S (1.6), 2 runs (88 atoms): 1,213 to 1,328 s each on 16 vCPUs (AMD EPYC).", "r²SCAN+rVV10 relaxations of a coverage's candidates in our DFT code, with other functionals' single points (88 atoms): 1,949 s on 32 vCPUs (AMD EPYC).", "relaxations with a learned potential, and not DFT, 3 runs (88 atoms): 1 s each on one shared H100."]}